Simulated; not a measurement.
{"formula": "CsMgFe2I8", "space_group": "P1", "property": "orbital make-up of the electronic states", "method": {"name": "r²SCAN+U+rVV10 (U = 2.5 eV on Fe), with Löwdin's projections of the states", "program": "our DFT code", "known_error": "In our tests on eleven compounds of Cr to Ni, VASP's U, which acts on other orbitals than our DFT code's, gave the d states 1 to 9 points more of the valence edge, in one made the lowest empty state another band's, and moved the d states' centre up by up to 0.4 eV and the anion's p down by up to 0.6 in the five where those were compared, while another choice of orbitals often changes a share by 10 to 60% of itself."}, "notes": ["Our DFT code projects the states on free atoms' orbitals, made orthogonal by Löwdin's method, and our own script averages over energy, so counts and shares are approximate.", "A shell's centre is the mean energy of the middle 80% of its filled states, over all its element's atoms, and its marks are the means around their 10% and 90% points. Its count includes its share of the bonds, so a formally empty shell has one too.", "Energies are from the valence-band top, and states are counted down to −12 eV, or −17 for Cs 5p and I 5p. A shell may have gaps between its marks, so its centre is a mean and needn't be a level. Weight in a distant band can pull a mark far out, and the centre too.", "The U lowers the filled states of the shell that it acts on and raises the empty ones, so these figures depend on its size.", "The shares of the highest filled and the lowest empty state are means over any states that are degenerate with them. Those within 0.3 eV can differ, since a flatter band nearby can outweigh that state.", "The rest of the states lies in shells that aren't named, such as most elements' outer s, or in no orbital, as between the atoms. Most metals' empty p shells aren't projected on, so their neighbours' counts and shares take in part of that weight.", "The empty d shell of Cs isn't projected on, so the other atoms' shares take in part of that weight.", "These states are calculated without spin–orbit coupling, which would split Cs 5p and I 5p.", "The remaining notes are on the crystal's structure and ground state.", "In our tests on five chlorides and bromides, the gap in r²SCAN with a U was up to 1.5 eV too narrow.", "With spin–orbit coupling a gap in r²SCAN+U+rVV10 is usually too narrow, so it needn't be nearer the real one than the gap without.", "r²SCAN+U+rVV10 can choose the wrong magnetic order, or give one to a crystal that really has none.", "With a U, an order of the d orbitals can distort a crystal far more than it really does."], "caution": "The crystal's structure or ground state is in some doubt; see the notes after the results.", "values": {"filled_shells": {"Cs 5p": {"electrons_per_atom": 6.0, "centre_eV": -7.8, "lower_mark_eV": -7.8, "upper_mark_eV": -7.8}, "Fe 3d": {"electrons_per_atom": 6.2, "centre_eV": -4.89, "lower_mark_eV": -6.7, "upper_mark_eV": -1.2}, "I 5p": {"electrons_per_atom": 5.5, "centre_eV": -1.85, "lower_mark_eV": -3.6, "upper_mark_eV": -0.6}}, "shares_within_0.3_eV_of_the_valence_band_top_percent": {"I 5p": 64, "Fe 3d": 34, "the rest": 2}, "shares_within_0.3_eV_of_the_conduction_band_bottom_percent": {"Fe 3d": 67, "I 5p": 29, "the rest": 4}, "shares_of_the_highest_filled_state_percent": {"I 5p": 66, "Fe 3d": 33, "the rest": 1}, "shares_of_the_lowest_empty_state_percent": {"Fe 3d": 71, "I 5p": 24, "the rest": 5}}, "structure": {"cell": {"a": 7.23, "b": 7.24, "c": 11.053, "alpha": 89.95, "beta": 71.25, "gamma": 60.18}, "sites": [["Cs", "1a", 0, 0, 0], ["Mg", "1a", 0.9851, 0.5068, 0.5292], ["Fe", "1a", 0.4894, 0.7553, 0.2675], ["Fe", "1a", 0.5023, 0.2459, 0.7549], ["I", "1a", 0.0996, 0.7789, 0.3418], ["I", "1a", 0.2112, 0.5738, 0.673], ["I", "1a", 0.3237, 0.3378, 0.0077], ["I", "1a", 0.4406, 0.1205, 0.3414], ["I", "1a", 0.5503, 0.8747, 0.6709], ["I", "1a", 0.6501, 0.6758, 0.0209], ["I", "1a", 0.782, 0.4381, 0.341], ["I", "1a", 0.9069, 0.2149, 0.6738]], "relaxed_in": "r²SCAN+U+rVV10 (U = 2.5 eV on Fe)", "starting_structure": "a calculated one from the Alexandria database"}, "ground_state": {"method": "r²SCAN+U+rVV10", "program": "our DFT code", "energy_above_hull_meV_per_atom": 68, "magnetic_order": "antiferromagnetic"}, "notes_on_the_results": {"notes": ["The highest energy at which Cs 5p holds most of the states is −7.74 eV, and the next band begins 0.95 eV above that.", "The remaining notes are on the crystal's structure and ground state.", "The crystal's relaxation began in space group R-3 with 12 atoms in the primitive cell, and didn't keep that symmetry.", "The electrons with a U may settle in several states, and this is the lowest that a search found in this cell.", "The ground state's band edges weren't searched for again with spin–orbit coupling, so its gap with that may be too wide."]}, "run_times": {"this_property": ["Our DFT code, r²SCAN+U+rVV10 single point with density of states (24 atoms, 36 k-points, 240-point k-mesh for the density of states, spin-polarised): 31 min on 16 vCPUs (Intel Xeon)."]}}